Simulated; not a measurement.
{"formula": "HfSnSi2O7", "space_group": "C2", "property": "point defect", "of": {"defect": "Sn vacancy"}, "method": {"name": "DD-RSH-CAM supercell at one k-point, with the atoms held where r²SCAN left them after a search in PBEsol, and corrected for its size", "program": "VASP 6.6.1, with our DFT code for the band gap and the permittivities, and pydefect 0.10.1 for the correction"}, "notes": ["Charges from +2 to −2 were calculated, in a supercell of 88 atoms whose images lie 10.6 Å apart. There, at one mean-value k-point, away from Γ, VASP relaxed 32 defect structures with PBEsol, and then, with r²SCAN, the best at each charge that the defect held. A relaxation stops, often at its first step in the second functional, once it is predicted to gain under 4 meV more in the first or 8 meV in the second, and that gain is counted. One that runs out of steps may have up to 50 meV left. The size correction (after Kumagai and Oba) uses a static permittivity of 11 to 68 by axis.", "At a charge of 0 or above, the vacancy's holes can bond the anions around it in many ways. So further starting structures brought those anions together, or moved one towards the empty site. The most promising new structures, if any, were also relaxed in r²SCAN, and count where it finds them clearly lower. A still lower one isn't ruled out.", "The remaining notes are on the crystal's structure and ground state.", "The gap in r²SCAN is typically 20 to 30% too narrow, by our tests."], "caution": "Some of these results are doubtful; see the notes after them.", "values": {"host_band_gap_eV": 5.19, "stable_charges": null, "transition_levels": [{"charges": "+2/-2", "above_valence_band_eV": null, "below_conduction_band_eV": null}]}, "structure": {"cell": {"a": 7.013, "b": 8.667, "c": 4.661, "beta": 100.49}, "sites": [["Hf", "2a", 0, 0, 0], ["Sn", "2a", 0, 0.3931, 0], ["Si", "4c", 0.2111, 0.6812, 0.428], ["O", "2b", 0, 0.6268, 0.5], ["O", "4c", 0.1373, 0.1926, 0.2632], ["O", "4c", 0.1808, 0.8404, 0.2381], ["O", "4c", 0.2081, 0.0447, 0.7575]], "relaxed_in": "r²SCAN", "starting_structure": "a calculated one from the Open Quantum Materials Database"}, "ground_state": {"method": "r²SCAN", "program": "our DFT code", "energy_above_hull_meV_per_atom": 97, "magnetic_order": "none"}, "notes_on_the_results": {"notes": ["VASP then ran DD-RSH-CAM on five of the defect's structures and on the perfect cell, with the atoms held. Those are the states that were stable in r²SCAN or might become so, and the hybrid hasn't tested any other charge. The valence-band top is the perfect cell's highest level, moved by r²SCAN's step from its k-point to the true top, and the gap of 5.2 eV is DD-RSH-CAM's by our DFT code. These values leave out spin–orbit coupling, which narrows the ground state's gap by 0.04 eV. DD-RSH-CAM's share of exact exchange falls from 100% at short range to 26% at long range, which is the inverse of the crystal's electronic permittivity, and is half way between at 0.3 Å. Where a band edge is made of d levels whose shell isn't full, DD-RSH-CAM's gap can be far too wide: by 1 to 3 eV in the monoxides from MnO to NiO (Liu et al., 2020, J. Phys.: Condens. Matter 32, 015502). In our tests it is 0.7 eV too wide in TiO₂, whose shell is empty, and in LiCoO₂, whose cobalt has no moment, it is 6.5 eV where HSE06 gives 4.2.", "As the Fermi level rises through the gap, the defect's charge seems to go from +2 to −2. (+2/−2) isn't settled: at a charge of +1, its electron might trap itself in so polar a crystal, and no distortion that would trap it was calculated. Whatever that state's energy, the charges +2 and 0 cross 1.81 eV above the valence-band top and 3.38 eV below the conduction-band bottom. The charge of −2 may not be stable at all, since the state at a charge of +1 may lie lower.", "Counting from the valence-band top, the study from r²SCAN's energies, in HSE06's gap of 4.2 eV, has (+2/−1) unsettled at 1.16 eV; (−1/−2) at 1.44 eV. That puts (−1/−2) 2.72 eV below HSE06's conduction-band bottom. That study's energy at a charge of −1 isn't plain r²SCAN's, whose self-interaction tends to spread a carrier. The trapped hole's energy is taken from its orbital, as calculated in the same structure without that carrier.", "At a charge of −2, its 6 nearest O (at first 2.24 to 2.71 Å away) move by up to 0.2 Å outwards and 0.1 Å inwards. At a charge of +2, its 6 nearest O (at first 2.24 to 2.71 Å away) move by up to 0.3 Å outwards and 0.1 Å inwards.", "With self-interaction taken out, the study in r²SCAN traps a hole 1.44 eV from the valence-band top, at a charge of −1. Methods can differ by half an eV or more on such a carrier, even on one structure.", "These further numbers aren't settled. By DD-RSH-CAM's own states, at +2, 0, −1 and −2, (+2/−2) lies 1.80 eV above the valence-band top.", "The study in r²SCAN has these doubts, which the hybrid hasn't tested. With the Fermi level at the valence-band top, Hf on Sn's site and a distant vacancy of Hf together cost 1.2 eV less, so there this vacancy may turn into such a pair."], "on_the_method": {"known_error": "This sort of defect wasn't checked systematically, but donors' levels deeper than 0.1 eV were 0.4 eV from measured ones on average, and anion vacancies' 0.2 eV."}}, "run_times": {"this_property": ["Our DFT code, r²SCAN DFPT permittivity and Born charges with their ground state (11 atoms, 75 k-points, further k-points of its own for the field's response): 12 s on 16 vCPUs (Intel Xeon).", "Our DFT code, RPA@r²SCAN dielectric matrix at one q-point with its ground state (11 atoms, 3 k-points, 1,250 empty bands, 150 eV screening cutoff): 16 s on 16 vCPUs (Intel Xeon).", "Our DFT code, DD-RSH-CAM single point (11 atoms, 36 k-points): 35 s on 16 vCPUs (Intel Xeon).", "Our DFT code, r²SCAN single point (11 atoms, 75 k-points): 14 s on 4 vCPUs (Intel Xeon).", "Our DFT code, HSE06 single point (11 atoms, 36 k-points): 23 s on 16 vCPUs (AMD EPYC).", "Our DFT code, r²SCAN single point with band energies (11 atoms, 196 k-points, bands at 4 k-points): 20 s on 4 vCPUs (Intel Xeon).", "Our DFT code, r²SCAN DFPT Γ-point phonons, permittivity and Born charges with their ground state (11 atoms, 75 k-points, further k-points of its own for the field's response): 23 s on 16 vCPUs (AMD EPYC).", "pydefect, finite-size charge corrections, 36 runs: 2 to 4 s each on 4 vCPUs, summing to 93 s.", "Its runs, timed or not, include those on the perfect crystal, and the semilocal search for the defect's structures."]}}